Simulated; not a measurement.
{"material": "amorphous Ti₀.₇Ta₀.₃O₂.₁₅ on GaN", "family": "amorphous insulators on GaN and silicon carbide", "design": {"channel": "GaN", "host": "Ti", "guest": "Ta", "share": 0.3, "nitrogen": 0}, "what": "one cell of amorphous Ti₀.₇Ta₀.₃O₂.₁₅", "formula": "Ta10Ti23O71", "method": "Quenched from the melt with the learned potential PET-MAD, which also gave the vibrations, and relaxed with its cell in r²SCAN (our DFT code). The gap with vibrations is from one snapshot, so its difference from the gap at rest is noisy. A gap is at Γ. It passes over one filled level for every 20 anions, and up to as many empty ones that are spread over fewer than ten atoms. The number of empty levels that are passed over is 1 in r²SCAN, 1 in HSE06, and in dielectric-dependent PBE0 1 at rest and 2 in the snapshot. So those four gaps may not all end on the same level. With 1 empty level passed over in each, and the same filled ones, the gaps would be 3.40, 4.56, 5.09 and 4.86 eV. Our DFT code is version 0.2.0, and VASP is version 6.6.1, in our patched build r10. PET-MAD gives forces in two ways, as the gradient of its energy and by a quicker direct prediction, which needn't agree with it. This cell was quenched with the gradient, and the glasses in the method's own check against measurements with the direct forces. The optical permittivity is from r²SCAN in VASP.", "check_against_measurements": {"summary": "Barriers for holes were compared with 18 photoemission values from three groups, mostly of simple oxides on GaN. A change of insulator within one group's values was 0.63 eV off, against 1.03 eV for predicting no change, but among the metal oxides alone it was hardly better than predicting no change. Barriers for electrons failed the same check (1.6 eV off, no better than no change), and oxynitrides, the interface's own dipole and the other properties are unchecked.", "properties": {"barrier for holes": {"bar": "missed, with an error in a change of 0.63 eV, where 0.5 was allowed and predicting no change gives 1.03", "least_change_taken_as_resolved": "0.65 eV"}}, "failed": {"barrier for electrons": "an error in a change of 1.63 eV, against a bar of 0.50 and 1.60 for predicting no change"}}, "known_limit": "Against 12 measured cases on GaN and SiC, ten of this method's conduction edges were within about 0.8 eV, as often high as low. MgO's was about 3 eV too low, and that of an oxide of Al and Ti 1.5 eV too high. So a change in the barrier for electrons between insulators was no better than predicting none.", "caveats": ["By our own rule, a cell is partly crystallised if its cations' strongest Bragg peak is over half a perfect crystal's. Glassy ones have 0.15 to 0.4 of it, and some lie between.", "The hybrid's gaps of these glasses can miss those of real films by about 2 eV either way. Silica's is 9.9 eV against a measured 8.9 (Afanas'ev and Stesmans, 2000), and MgO's barriers on GaN are 2.3 eV for holes and 0.1 for electrons, against a measured 1.2 and 2.8 (Supardan and colleagues, 2019)."], "quench_ps": 13.8, "partly_crystallised": false, "density_g_cm3": 4.507, "optical_permittivity_zz": 4.441, "gap_ev": {"r2scan": 3.396, "hse06": 4.561, "dielectric_dependent_pbe0": 5.093, "dielectric_dependent_pbe0_with_vibrations": 4.921}, "cations": {"Ta": {"anions_around": 5.5, "median_bond_angstrom": 1.953}, "Ti": {"anions_around": 5.304, "median_bond_angstrom": 1.906}}, "largest_force_left_ev_angstrom": 0.033, "structure_from_learned_potential": {"lattice_angstrom": [[11.526, 0.0, 0.0], [0.0, 11.526, 0.0], [0.0, 0.0, 11.526]], "sites_fractional": [["O", 0.8364, 0.3196, 0.8651], ["O", 0.4921, 0.3248, 0.1493], ["O", 0.5736, 0.5829, 0.4987], ["O", 0.3404, 0.7831, 0.2215], ["O", 0.9936, 0.6953, 0.0222], ["O", 0.8648, 0.2252, 0.0578], ["O", 0.5575, 0.9077, 0.1695], ["O", 0.5105, 0.0875, 0.0204], ["Ti", 0.5285, 0.6444, 0.6507], ["O", 0.6855, 0.8894, 0.3981], ["Ti", 0.3899, 0.4915, 0.0955], ["O", 0.7584, 0.7183, 0.9178], ["O", 0.1009, 0.4374, 0.983], ["Ti", 0.1298, 0.5879, 0.0215], ["Ti", 0.1698, 0.2842, 0.9972], ["O", 0.1496, 0.8612, 0.0576], ["Ta", 0.1079, 0.0137, 0.4867], ["O", 0.1362, 0.6095, 0.8583], ["O", 0.7453, 0.4841, 0.608], ["O", 0.7639, 0.1063, 0.4322], ["Ta", 0.8629, 0.238, 0.4667], ["Ti", 0.4945, 0.7646, 0.1949], ["Ti", 0.4594, 0.5553, 0.3426], ["O", 0.9987, 0.8848, 0.5161], ["O", 0.275, 0.4091, 0.8036], ["O", 0.0492, 0.7829, 0.246], ["Ti", 0.9365, 0.2654, 0.7585], ["O", 0.6178, 0.9072, 0.8761], ["O", 0.4146, 0.7376, 0.6184], ["O", 0.0649, 0.6018, 0.4058], ["Ta", 0.9804, 0.8653, 0.1036], ["O", 0.5923, 0.1516, 0.2841], ["O", 0.8335, 0.7928, 0.1374], ["O", 0.0992, 0.2508, 0.6378], ["O", 0.3147, 0.3415, 0.5545], ["O", 0.8443, 0.25, 0.6308], ["Ta", 0.4553, 0.2424, 0.0037], ["O", 0.5457, 0.7197, 0.3452], ["O", 0.2118, 0.1438, 0.4426], ["Ta", 0.9438, 0.1525, 0.1766], ["O", 0.7387, 0.5201, 0.0032], ["O", 0.5412, 0.3438, 0.6264], ["O", 0.0215, 0.9993, 0.1931], ["Ti", 0.6026, 0.6182, 0.9521], ["Ti", 0.8441, 0.6534, 0.0583], ["Ta", 0.3878, 0.3378, 0.7056], ["Ta", 0.2496, 0.9915, 0.9978], ["O", 0.3128, 0.5919, 0.4325], ["O", 0.8199, 0.6825, 0.3912], ["O", 0.9238, 0.2471, 0.3003], ["Ti", 0.7064, 0.8053, 0.7957], ["O", 0.8065, 0.0516, 0.2064], ["Ti", 0.9603, 0.9576, 0.8177], ["Ti", 0.6967, 0.0347, 0.3141], ["O", 0.1867, 0.75, 0.5919], ["O", 0.1489, 0.3756, 0.3721], ["O", 0.4609, 0.2858, 0.8487], ["O", 0.0992, 0.2595, 0.856], ["O", 0.627, 0.2752, 0.9776], ["O", 0.1697, 0.5214, 0.6419], ["O", 0.5044, 0.5859, 0.1914], ["O", 0.9314, 0.951, 0.974], ["Ti", 0.2112, 0.8774, 0.2313], ["Ta", 0.6823, 0.74, 0.4488], ["O", 0.9873, 0.124, 0.4738], ["O", 0.6672, 0.7546, 0.6162], ["O", 0.5415, 0.7412, 0.0345], ["O", 0.5802, 0.6642, 0.8018], ["O", 0.822, 0.8997, 0.7581], ["Ta", 0.7588, 0.3471, 0.0125], ["Ti", 0.1808, 0.2826, 0.4996], ["O", 0.7121, 0.3214, 0.4242], ["O", 0.2957, 0.1562, 0.9826], ["O", 0.1637, 0.0142, 0.6362], ["O", 0.091, 0.2116, 0.1078], ["O", 0.38, 0.9096, 0.9537], ["O", 0.0388, 0.835, 0.7625], ["Ti", 0.9029, 0.4934, 0.6019], ["O", 0.9695, 0.1045, 0.7613], ["O", 0.9771, 0.4312, 0.733], ["Ti", 0.9683, 0.653, 0.2975], ["O", 0.879, 0.5726, 0.1869], ["Ti", 0.5316, 0.9317, 0.0052], ["O", 0.3326, 0.4864, 0.2547], ["O", 0.527, 0.4165, 0.3717], ["O", 0.7218, 0.3536, 0.1795], ["O", 0.2693, 0.007, 0.1639], ["O", 0.9374, 0.6467, 0.6143], ["Ti", 0.1821, 0.5162, 0.324], ["Ti", 0.1632, 0.1381, 0.7425], ["Ti", 0.6278, 0.4172, 0.5218], ["Ti", 0.605, 0.3062, 0.2677], ["O", 0.2852, 0.5967, 0.0479], ["Ta", 0.2846, 0.6219, 0.5902], ["O", 0.412, 0.5277, 0.6695], ["O", 0.9352, 0.3957, 0.4836], ["O", 0.4996, 0.5057, 0.9743], ["O", 0.1045, 0.5622, 0.1937], ["O", 0.1472, 0.02, 0.8723], ["Ti", 0.1296, 0.4689, 0.7959], ["O", 0.3088, 0.1872, 0.7208], ["Ti", 0.0326, 0.773, 0.6197], ["O", 0.317, 0.3563, 0.0367], ["O", 0.1936, 0.9202, 0.3789]]}, "structure_after_r2scan": {"lattice_angstrom": [[11.404, 0.115, 0.459], [0.115, 11.085, -0.021], [0.459, -0.021, 11.814]], "sites_fractional": [["O", 0.8523, 0.3371, 0.8854], ["O", 0.4701, 0.3067, 0.1521], ["O", 0.5768, 0.5855, 0.4845], ["O", 0.3314, 0.7808, 0.2366], ["O", 0.9929, 0.685, 0.0071], ["O", 0.8477, 0.204, 0.0691], ["O", 0.5386, 0.9139, 0.1544], ["O", 0.496, 0.0859, 0.0041], ["Ti", 0.5519, 0.6156, 0.6608], ["O", 0.6719, 0.9012, 0.4189], ["Ti", 0.3817, 0.4914, 0.1183], ["O", 0.764, 0.6987, 0.9044], ["O", 0.1161, 0.4757, 0.9522], ["Ti", 0.1592, 0.6369, 0.9885], ["Ti", 0.1628, 0.3082, 0.9911], ["O", 0.1579, 0.8314, 0.0412], ["Ta", 0.1062, 0.9953, 0.4941], ["O", 0.2019, 0.653, 0.8461], ["O", 0.7037, 0.4881, 0.6312], ["O", 0.7821, 0.1217, 0.4754], ["Ta", 0.8817, 0.26, 0.4708], ["Ti", 0.4897, 0.769, 0.1988], ["Ti", 0.4653, 0.5597, 0.3521], ["O", 0.9808, 0.8759, 0.52], ["O", 0.2643, 0.4143, 0.7582], ["O", 0.0343, 0.7769, 0.2227], ["Ti", 0.9525, 0.272, 0.768], ["O", 0.6299, 0.8993, 0.8713], ["O", 0.4237, 0.7239, 0.6463], ["O", 0.0705, 0.6412, 0.4302], ["Ta", 0.9749, 0.8598, 0.0707], ["O", 0.5971, 0.1454, 0.3139], ["O", 0.8221, 0.7999, 0.1124], ["O", 0.1051, 0.25, 0.6537], ["O", 0.3232, 0.3289, 0.5484], ["O", 0.8654, 0.2915, 0.6401], ["Ta", 0.4463, 0.2478, 0.9925], ["O", 0.5468, 0.7289, 0.3401], ["O", 0.2406, 0.1009, 0.4811], ["Ta", 0.9441, 0.1583, 0.1785], ["O", 0.7308, 0.5162, 0.0218], ["O", 0.5464, 0.2714, 0.6022], ["O", 0.0287, 0.0106, 0.1289], ["Ti", 0.6019, 0.609, 0.955], ["Ti", 0.8408, 0.6438, 0.0588], ["Ta", 0.401, 0.3112, 0.6874], ["Ta", 0.2518, 0.987, 0.9857], ["O", 0.325, 0.6103, 0.4443], ["O", 0.8207, 0.6867, 0.3903], ["O", 0.9299, 0.2568, 0.3086], ["Ti", 0.72, 0.7904, 0.7868], ["O", 0.8313, 0.0449, 0.2509], ["Ti", 0.9785, 0.9375, 0.7751], ["Ti", 0.7151, 0.0495, 0.3628], ["O", 0.2089, 0.8311, 0.5335], ["O", 0.1444, 0.368, 0.4137], ["O", 0.4515, 0.2923, 0.8404], ["O", 0.0999, 0.2517, 0.8645], ["O", 0.622, 0.274, 0.9699], ["O", 0.1609, 0.6045, 0.6374], ["O", 0.5028, 0.5811, 0.1985], ["O", 0.9444, 0.915, 0.9311], ["Ti", 0.196, 0.8661, 0.2149], ["Ta", 0.6766, 0.7374, 0.4509], ["O", 0.015, 0.141, 0.4807], ["O", 0.6692, 0.7458, 0.6143], ["O", 0.5377, 0.7369, 0.0354], ["O", 0.5829, 0.6508, 0.806], ["O", 0.8336, 0.8897, 0.7377], ["Ta", 0.7507, 0.3385, 0.0198], ["Ti", 0.1924, 0.2546, 0.5156], ["O", 0.7282, 0.3383, 0.4411], ["O", 0.2838, 0.1605, 0.9739], ["O", 0.1094, 0.0064, 0.6609], ["O", 0.0766, 0.254, 0.1098], ["O", 0.383, 0.8982, 0.9352], ["O", 0.0467, 0.7943, 0.7242], ["Ti", 0.8718, 0.4813, 0.6259], ["O", 0.9512, 0.1118, 0.7811], ["O", 0.9957, 0.4536, 0.7352], ["Ti", 0.9737, 0.6457, 0.2986], ["O", 0.8773, 0.5787, 0.1878], ["Ti", 0.5288, 0.9229, 0.9944], ["O", 0.3269, 0.4849, 0.2764], ["O", 0.5199, 0.4048, 0.3807], ["O", 0.7024, 0.3466, 0.1851], ["O", 0.2643, 0.995, 0.1452], ["O", 0.8955, 0.6441, 0.6257], ["Ti", 0.1787, 0.5144, 0.362], ["Ti", 0.1643, 0.1281, 0.754], ["Ti", 0.6111, 0.4023, 0.5276], ["Ti", 0.5748, 0.2955, 0.2626], ["O", 0.2838, 0.6062, 0.0738], ["Ta", 0.2855, 0.6971, 0.5781], ["O", 0.4701, 0.4788, 0.6583], ["O", 0.9209, 0.436, 0.4858], ["O", 0.4995, 0.493, 0.9912], ["O", 0.0894, 0.5327, 0.2459], ["O", 0.1508, 0.0021, 0.8673], ["Ti", 0.1407, 0.5068, 0.7818], ["O", 0.3153, 0.1603, 0.7164], ["Ti", 0.0217, 0.7342, 0.584], ["O", 0.3088, 0.366, 0.0366], ["O", 0.1421, 0.9402, 0.3422]]}, "run_times": ["r²SCAN and HSE06 on the channel's crystal in our DFT code (4 atoms): 11 s on 16 vCPUs (Intel Xeon).", "melt and quench of the insulator on the channel with PET-MAD, 10 runs (284 atoms): 554 to 1,378 s each on 16 vCPUs (AMD EPYC, Intel Xeon).", "r²SCAN relaxation of the stack in our DFT code, 10 runs (374 atoms): 378 to 1,864 s each on 16 vCPUs (Intel Xeon).", "melt, quench and vibrations of the glass with PET-MAD, on its energy's gradient, 6 runs (104 atoms): 3,385 to 3,578 s each on 4 vCPUs (AMD EPYC).", "r²SCAN relaxation of the glass in our DFT code, 6 runs (104 atoms): 181 to 881 s each on 16 vCPUs (AMD EPYC, Intel Xeon).", "levels of the glass in our DFT code, once with HSE06 and twice with dielectric-dependent PBE0, 6 runs (104 atoms): 277 to 481 s each on 16 vCPUs (AMD EPYC, Intel Xeon)."]}